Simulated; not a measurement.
{"formula": "Sr2Sn3O8", "space_group": "P6_3mc", "property": "piezoelectric response", "method": {"name": "r²SCAN, from the Berry phases and stresses of strained cells, the Born charges and the vibrations at Γ, at 0 K", "program": "dft", "known_error": "In our tests of r²SCAN on three crystals like wurtzite, d₃₃ was 2 to 20% from the measured one, and a soft crystal's coefficients, or those whose electrons' and atoms' parts largely cancel, can be much further off."}, "notes": ["The coefficients are the independent ones of one domain, in Voigt's notation, with x along a and y in the plane of a and b. e is for a held strain, and d for a free crystal. Both change sign in the inverted crystal.", "The values leave out spin–orbit coupling.", "The remaining notes are on the crystal's structure and ground state.", "The gap in r²SCAN is typically 20 to 30% too narrow, by our tests."], "caution": "The crystal's structure or ground state is in some doubt; see the notes after the results.", "values": {"largest_longitudinal_e_C_per_m2": 0.28, "largest_longitudinal_d_pC_per_N": 5.5, "largest_shear_d_pC_per_N": 13.7, "size_of_hydrostatic_d_pC_per_N": 0.5, "largest_longitudinal_g_mV_m_per_N": 67.3, "largest_thickness_coupling_k2_percent": 0.7, "largest_shear_thickness_coupling_k2_percent": 3.8, "largest_clamped_film_e31f_C_per_m2": 0.42, "largest_harvesting_figure_GPa": 2.7, "e_C_per_m2": {"e15": 0.24, "e31": 0.32, "e33": -0.18}, "d_pC_per_N": {"d15": 13.7, "d31": 2.1, "d33": -3.7}, "elastic_constants_GPa": {"C11": 183, "C12": 96.2, "C13": 73.3, "C33": 134, "C44": 17.4}}, "structure": {"cell": {"a": 6.429, "c": 11.265}, "sites": [["Sr", "2b", "1/3", "2/3", 0], ["Sr", "2b", "1/3", "2/3", 0.3971], ["Sn", "6c", 0.1644, 0.8356, 0.6816], ["O", "2a", 0, 0, 0.083], ["O", "2b", "1/3", "2/3", 0.7815], ["O", "6c", 0.1568, 0.8432, 0.2706], ["O", "6c", 0.4758, 0.5242, 0.5818]], "relaxed_in": "r²SCAN", "starting_structure": "a calculated one from the Alexandria database"}, "ground_state": {"method": "r²SCAN", "program": "dft", "energy_above_hull_meV_per_atom": 126, "magnetic_order": "none"}, "notes_on_the_results": {"notes": ["The longitudinal e is largest in size along any direction 59° from c, at +0.28 C/m². Of that, −0.01 comes from the electrons with the atoms held, and +0.29 from the atoms' shifts, to which the vibration at 342 cm⁻¹ (92% O, by kinetic energy) gives +0.40.", "A plate's most nearly longitudinal thickness vibration has a coupling k² of up to 0.7%, with the plate's normal along any direction 53° from c. Along it, the static permittivity with the cell held is 8.7, and the stiffness against stretching is 141 GPa. A shear thickness vibration's k² is up to 3.8%, with the normal along any direction normal to c. Its motion is along (x, y, z) = (0.00, 0.00, 1.00) if the normal lies along x, with an e of 0.24 C/m² in size and a stiffness at zero field of 17.4 GPa. The static permittivity along that normal is 9.5.", "In a film that its substrate holds in the plane, the transverse coefficient e₃₁,f, which is the charge on its faces for a stretch in the plane, is up to 0.42 C/m² in size, with the film's normal along c. With that normal, e₃₁,f is +0.42 C/m² for any stretch in the plane. Of the +0.42, −0.07 comes from the electrons with the atoms held, and +0.49 from the atoms' shifts, to which the vibration at 133 cm⁻¹ (86% Sr, by kinetic energy) gives +0.37. The harvesting figure e₃₁,f²/ε is up to 2.7 GPa, with the normal along c, where the film's relative permittivity is 7.4.", "In size, the largest longitudinal d is 5.5 pC/N, along any direction 59° from c. The largest voltage coefficient g of a plate with electrodes on its faces, which is d over the free crystal's permittivity, both along its normal, is 67.3 mV m/N, along any direction 57° from c. The largest shear coefficient of any cut is 13.7 pC/N in size, with the field along any direction normal to c, and the shear in a plane that contains the field. The hydrostatic coefficient, which is the polarisation that an equal pressure on all sides gives, is 0.5 pC/N in size. For a field along the polar axis, in whichever sense gives the larger result, the least of the three principal strain coefficients is −2.1 pC/N.", "The remaining notes are on the crystal's structure and ground state.", "Another structure of this formula, one built by analogy in space group C2/m, lies 106 meV per atom below the crystal."]}, "run_times": {"this_property": ["r²SCAN DFPT Γ-point phonons, permittivity and Born charges with their ground state (26 atoms, 75 k-points, further k-points of its own for the field's response): 2.0 min on 16 vCPUs (AMD EPYC).", "r²SCAN single point with Berry-phase polarisation, 5 runs (26 atoms, 48 k-points): 20 to 39 s each on 4 vCPUs (AMD EPYC), summing to 2.3 min.", "Together these used 42 vCPU-minutes."]}}